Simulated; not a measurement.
{"subject": "2H-WSe₂ with Cl on 2.08% of the Se sites (6.7×10²⁰ cm⁻³)", "series": ["Dopants on 2.08% of the Se sites of 2H-WSe₂ (6.7×10²⁰ cm⁻³)", "Cl on Se in 2H-WSe₂"], "host": {"name": "2H-WSe₂", "space_group": "P6_3/mmc", "conventional_vectors_ang": {"a": [3.3, 0.0, 0.0], "b": [-1.65, 2.858, 0.0], "c": [0.0, 0.0, 13.151]}, "about": "Its lattice was relaxed beforehand in our DFT code, with r²SCAN+rVV10. It's the bulk layered crystal, and not a monolayer. Where the cell has several layers, only one holds a dopant.", "conduction_edge_at": "0.54 of the way from Γ to K", "valence_edge_at": "Γ"}, "cell": {"about": "One neutral dopant in a periodic cell with the undoped lattice, so the dopants form an ordered array, all of them substitutional, with no pairs, clusters or compensating defects. It doesn't show whether so much can be dissolved, or how much of it would be active in a real sample. In particular, one neutral dopant can't form a negative DX centre by taking another's electron.", "formula": "W24Se47Cl", "nearest_dopants_apart_ang": 11.4, "vectors_ang": [[-9.9, -5.716, 0.0], [-9.9, 5.716, 0.0], [0.0, 0.0, -13.151]]}, "structure": {"method": "r²SCAN+rVV10 in VASP 6.6.1 (our patched build), on a k-mesh of 3×3×3, through Γ, with our own optimiser. PBEsol first relaxed 6 starts with no symmetry in a cell of 72 atoms: the dopant on its site, with its neighbours moved out or in, with a bond broken in either of two ways, and shaken. r²SCAN+rVV10 then relaxed the lowest few there, each with the symmetry that it nearly had, and the best once more with no symmetry and a bond stretched. A form with less symmetry is taken only if it's lower by about 0.03 eV. In r²SCAN+rVV10, a dopant whose valence differs from the replaced atom's began with a moment, and unless one is given lost it, or was lower without it. A hybrid's own relaxation, which wasn't run, might trap a carrier that this leaves free.", "site": "Se site, beside 3 W", "point_group": "3m", "keeps_the_site's_symmetry": true, "dopant's_move_ang": 0.09, "bonds_ang": ["W 2.501", "W 2.501", "W 2.501"], "the_replaced_atom's_bonds_ang": ["W 2.533", "W 2.533", "W 2.533"], "atoms_near_the_dopant_ang": ["Cl 0.000 0.000 0.000", "W -1.669 -0.964 1.595", "W 0.000 1.927 1.595", "W 1.669 -0.964 1.595", "Se 0.000 0.000 3.247", "Se -3.293 -0.003 -0.097", "Se 1.650 -2.850 -0.097", "Se -1.650 -2.850 -0.097", "Se 1.644 2.854 -0.097", "Se -1.644 2.854 -0.097", "Se 3.293 -0.003 -0.097", "Se -1.647 -0.951 -3.321", "Se 0.000 1.902 -3.321", "Se 1.647 -0.951 -3.321", "W 0.000 -3.784 1.582", "W 3.277 1.892 1.582", "W -3.277 1.892 1.582"]}, "lattice_strain": {"method": "r²SCAN+rVV10 in VASP 6.6.1 (our patched build): the doped cell's stress, less the undoped cell's and corrected for the plane waves' cutoff and the forces left on its atoms, over the host's stiffness. This is the strain that would free the cell, to first order, averaged over the dopant's orientations. It includes the free carriers' own effect. The bands below are at the undoped lattice, and the gap's further change is the undoped host's under this strain, in r²SCAN+rVV10.", "known_error": "Against measured lattices, for 17 dopants in Si, Ge, diamond, GaAs, GaSb and two oxides, the median error in the strain over the dopants' density was 0.25 Å³, or 9%, with every sign right, which passed our check. In those oxides, Nb's in SrTiO₃ was 1% too large, and Sn's in In₂O₃ 37% too small. It has no layered host. ", "mean_linear_strain_percent": -0.15, "by_axis_percent": {"across c": -0.153, "along c": -0.142}, "linear_strain_over_the_dopants'_density_ang3": -2.23, "gap's_further_change_eV": -0.005}, "bands": {"method": "Each method is a self-consistent run in VASP 6.6.1 (our patched build) on the structure above, with a Gaussian smearing of 0.08 eV and no spin–orbit coupling. Our own script unfolds its orbitals by projecting them on the host's Bloch states. A doped cell's band edge is where most of the weight of the host's edge state has gone, so the dopant's own states may lie in the gap beyond it. Where the dopant splits degenerate states, an edge or valley is the mean of those that fold onto one k-point of the cell. Changes are from the same cell with no dopant, and an edge's own shift is against the mean potential at the cores of the host's atoms beyond the dopant's neighbours. A share on an atom is that of the weight within all the atoms' spheres. Carriers count as free where over half of their orbital (or 35%, if that gives a whole number of them) lies on the host's few states nearest the edge, or nearly all on its nearest dozen, and the edge itself holds some. Two filled orbitals that share one such state evenly count as one. The plane waves reach 330 eV, with the PAW files Cl_GW, Se_GW and W_sv. The undoped host's Fermi surface for that many carriers comes from fine k-meshes of its primitive cell, in the same method, at 0 K, and gives the rigid bands' values. The unfolded band's shift and slope at one pair of k-points then give the values with the dopant, and those with the same carriers in a uniform background in its place. Those points lie away from the array's Bragg planes, on HSE06's surface for the nearest of 0.5, 1, 2 or 3 carriers in the cell. An ordered array also slows an orbital just by mixing in the host's states that it folds nearby, as a random alloy wouldn't. So the slope is divided by that which the same mixture of up to 14 of the nearest would have in the rigid bands. The Fermi level and the edges keep the array's repulsion between those states, except among nearly level ones, whose mean is taken. The optical mass is ne²/ε₀ωp², with ωp unscreened, so a measured plasma edge lies lower by about √ε∞. It has no enhancement by phonons. None of these functionals has the carriers' dynamical screening, which narrows a real doped crystal's gap, and only the hybrid has part of their exchange. The array folds host states near the conduction edge onto each other, and the dopant's self-consistent potential mixes them. The scattering potential is the root-mean-square matrix element between those that first become nearly level, about 0.01 eV from the edge and 0.64 Å⁻¹ apart, times the cell's volume. Where a second band is nearly level at the same wavevector, the mean includes the element with it too, which may be zero by symmetry. In the Born approximation the rate of scattering between them goes as its square. It isn't a mobility, and says nothing of scattering between other states. It's left out where the dopant mixes them strongly with further levels.", "known_error": "The masses missed our check against measured plasma energies: for 10 pairs of host and dopant, HSE06's median error was 32%, and the meta-GGAs' 19 to 34%. In HSE06, Mo in In₂O₃ got no mass, and counts as a miss. P in Ge was within 1%, Sn in In₂O₃ about 10% too light, C in GaAs 45% too heavy, and Nb in SrTiO₃ 65% too light. Two labs' masses for Al in ZnO themselves differ by a factor of 1.8. The rise of the absorption edge, or of the Fermi level over the valence edge, missed our check: for 10 donors in oxides and GaN, HSE06's was always above the measured one, by a median of 0.24 eV, or 82%, and the meta-GGAs' by 0.23 to 0.29 eV. It had the right order in 39 of the 41 pairs of one lab's samples that differ by over 0.05 eV. The gap's narrowing by carriers missed our check: for Si in β-Ga₂O₃ and Zn in GaAs, HSE06 gave only about 12% of that inferred from measurements, and the meta-GGAs about 5%. In our tests on F in ZnO and Al in Si, a cutoff of 620 eV with finer grids moved the meta-GGAs' change of gap, Fermi level and mass by at most 1%. For Al in 54 atoms of Si, a finer k-mesh moved HSE06's by 3%, 1% and under 1%. The array's shape matters. For 147 dopants in two shapes of cell, scaled to one concentration, r²SCAN's change of gap differed by a median of 0.012 eV (28% of it), and for one in ten by over 0.04 eV, or more than its own size. Between two shapes of cell, for 120 donors and acceptors in r²SCAN, the dopant's effect on the Fermi level differed by a median of 0.006 eV (2% of its depth), and for one in ten by over 0.04 eV (9%). Its effect on the mass differed by under 4% of the mass for nine in ten. ", "HSE06, a screened hybrid": {"k_mesh": "2×2×2, shifted off Γ", "spin": "It was started with a moment, and lost it.", "outcome": "Each dopant gives 1 free electron to the host's conduction band, or 6.7×10²⁰ cm⁻³.", "undoped_gap_eV": 1.497, "gap_change_eV": -0.035, "conduction_edge": {"shift_eV": -0.065, "weight_kept_percent": 95, "on_the_dopant_percent": 1.4, "split_between": [{"shift_eV": -0.144, "weight_percent": 43}, {"shift_eV": -0.008, "weight_percent": 48}]}, "valence_edge": {"shift_eV": -0.03, "weight_kept_percent": 99, "on_the_dopant_percent": 0.2}, "next_valleys": [{"band": "conduction", "at": "0.25 of the way from K to H", "from_the_edge_when_undoped_eV": 0.256, "change_eV": 0.055}, {"band": "valence", "at": "K", "from_the_edge_when_undoped_eV": 0.19, "change_eV": -0.006}], "free_electrons": {"with_the_dopant": {"optical_mass_in_electron_masses": 0.564, "unscreened_plasma_energy_eV": 1.28}, "undoped_in_a_uniform_background": {"gap_change_eV": -0.016, "fermi_level_above_the_conduction_edge_eV": 0.174, "optical_mass_in_electron_masses": 0.524, "unscreened_plasma_energy_eV": 1.33}, "undoped_with_rigid_bands": {"fermi_level_above_the_conduction_edge_eV": 0.17, "optical_mass_in_electron_masses": 0.532, "optical_mass_by_axis": {"across c": 0.555, "along c": 0.493}, "unscreened_plasma_energy_eV": 1.32, "states_at_the_fermi_level_per_eV_cm3": 6.3e+21}}, "band_at_the_fermi_surface": {"slope_over_the_undoped_band's": 0.94, "with_only_the_seven_nearest_put_down_to_the_array": 0.94, "with_the_array's_own_slowing": 0.96, "weight_kept_percent": 86, "on_the_dopant_percent": 2.0, "mostly_in_its_shell": "p", "on_the_replaced_atom_when_undoped_percent": 0.5}, "scattering_potential_for_electrons_eV_ang3": 47.0, "notes": ["It's given no Fermi level with the dopant, since in such layered cells the sampled k-points often disagree with the cell's own k-mesh. Its mass rests on the same points, and so is uncertain.", "It may also have a state with a moment, as another method does. Their energies weren't compared."]}, "r²SCAN, a meta-GGA": {"k_mesh": "5×5×5, through Γ", "spin": "It was started with a moment, and lost it.", "outcome": "Each dopant gives 1 free electron to the host's conduction band, or 6.7×10²⁰ cm⁻³.", "undoped_gap_eV": 1.136, "gap_change_eV": -0.034, "conduction_edge": {"shift_eV": -0.06, "weight_kept_percent": 95, "on_the_dopant_percent": 1.6, "split_between": [{"shift_eV": -0.116, "weight_percent": 46}, {"shift_eV": -0.013, "weight_percent": 44}]}, "valence_edge": {"shift_eV": -0.026, "weight_kept_percent": 99, "on_the_dopant_percent": 0.2}, "next_valleys": [{"band": "conduction", "at": "0.25 of the way from K to H", "from_the_edge_when_undoped_eV": 0.255, "change_eV": 0.053}, {"band": "valence", "at": "K", "from_the_edge_when_undoped_eV": 0.225, "change_eV": -0.001}], "free_electrons": {"undoped_in_a_uniform_background": {"gap_change_eV": -0.003, "fermi_level_above_the_conduction_edge_eV": 0.16, "optical_mass_in_electron_masses": 0.568, "unscreened_plasma_energy_eV": 1.28}, "undoped_with_rigid_bands": {"fermi_level_above_the_conduction_edge_eV": 0.159, "optical_mass_in_electron_masses": 0.57, "optical_mass_by_axis": {"across c": 0.591, "along c": 0.532}, "unscreened_plasma_energy_eV": 1.28, "states_at_the_fermi_level_per_eV_cm3": 6.8e+21}, "rigid_bands'_change_with_spin_orbit_coupling": {"fermi_level's_depth_eV": -0.005, "optical_mass_percent": 4}}, "scattering_potential_for_electrons_eV_ang3": 38.0, "notes": ["We couldn't follow the unfolded band at the sampled k-points, where the dopant mixes strongly with it or another band crosses it, so it's given no Fermi level or mass.", "It may also have a state with a moment, as another method does. Their energies weren't compared."]}, "TASK, a meta-GGA made for band gaps": {"k_mesh": "5×5×5, through Γ", "spin": "It was started with a moment, and the array's moments are all parallel. An edge's level is the two spins' mean.", "outcome": "Each dopant gives 1 free electron to the host's conduction band, or 6.7×10²⁰ cm⁻³.", "moment_bohr_magnetons": {"in_the_dopant's_sphere": 0.01, "in_its_neighbours'": 0.27}, "undoped_gap_eV": 1.395, "gap_change_eV": -0.027, "conduction_edge": {"shift_eV": -0.055, "weight_kept_percent": 90, "on_the_dopant_percent": 1.3, "split_in_the_majority_spin_between": [{"shift_eV": -0.188, "weight_percent": 26}, {"shift_eV": -0.018, "weight_percent": 69}], "minority_spin_over_majority_eV": 0.013}, "valence_edge": {"shift_eV": -0.028, "weight_kept_percent": 99, "on_the_dopant_percent": 0.2, "minority_spin_over_majority_eV": 0.014}, "next_valleys": [{"band": "conduction", "at": "0.25 of the way from K to H", "from_the_edge_when_undoped_eV": 0.096, "change_eV": 0.079}, {"band": "valence", "at": "K", "from_the_edge_when_undoped_eV": 0.222, "change_eV": -0.003}], "free_electrons": {"undoped_in_a_uniform_background": {"gap_change_eV": -0.006, "fermi_level_above_the_conduction_edge_eV": 0.131, "optical_mass_in_electron_masses": 0.564, "unscreened_plasma_energy_eV": 1.28}, "undoped_with_rigid_bands": {"fermi_level_above_the_conduction_edge_eV": 0.131, "optical_mass_in_electron_masses": 0.566, "optical_mass_by_axis": {"across c": 0.512, "along c": 0.718}, "unscreened_plasma_energy_eV": 1.28, "states_at_the_fermi_level_per_eV_cm3": 1.1e+22}}, "notes": ["We couldn't follow the unfolded band at the sampled k-points, where the dopant mixes strongly with it or another band crosses it, so it's given no Fermi level or mass."]}, "LAK, a meta-GGA made for gaps and bonding": {"k_mesh": "5×5×5, through Γ", "spin": "It was started with a moment, and the array's moments are all parallel. An edge's level is the two spins' mean.", "outcome": "Each dopant gives 1 free electron to the host's conduction band, or 6.7×10²⁰ cm⁻³.", "undoped_gap_eV": 1.201, "gap_change_eV": -0.033, "conduction_edge": {"shift_eV": -0.061, "weight_kept_percent": 94, "on_the_dopant_percent": 1.5, "split_in_the_majority_spin_between": [{"shift_eV": -0.15, "weight_percent": 39}, {"shift_eV": -0.056, "weight_percent": 8}, {"shift_eV": -0.012, "weight_percent": 40}], "minority_spin_over_majority_eV": 0.016}, "valence_edge": {"shift_eV": -0.028, "weight_kept_percent": 98, "on_the_dopant_percent": 0.2, "minority_spin_over_majority_eV": 0.011}, "next_valleys": [{"band": "conduction", "at": "0.25 of the way from K to H", "from_the_edge_when_undoped_eV": 0.262, "change_eV": 0.053}, {"band": "valence", "at": "K", "from_the_edge_when_undoped_eV": 0.222, "change_eV": -0.001}], "free_electrons": {"undoped_in_a_uniform_background": {"gap_change_eV": 0.001, "fermi_level_above_the_conduction_edge_eV": 0.161, "optical_mass_in_electron_masses": 0.565, "unscreened_plasma_energy_eV": 1.28}, "undoped_with_rigid_bands": {"fermi_level_above_the_conduction_edge_eV": 0.16, "optical_mass_in_electron_masses": 0.566, "optical_mass_by_axis": {"across c": 0.587, "along c": 0.527}, "unscreened_plasma_energy_eV": 1.28, "states_at_the_fermi_level_per_eV_cm3": 6.8e+21}}, "scattering_potential_for_electrons_eV_ang3": 41.0, "notes": ["We couldn't follow the unfolded band at the sampled k-points, where the dopant mixes strongly with it or another band crosses it, so it's given no Fermi level or mass."]}}, "run_times": ["PBEsol relaxation of a doped cell in VASP, 6 runs (72 atoms): 397 to 1,282 s each on 8 vCPUs (AMD EPYC, Intel Xeon).", "r²SCAN+rVV10 relaxation of a doped cell in VASP, 4 runs (72 atoms): 1,193 to 9,904 s each on 32 vCPUs (AMD EPYC, Intel Xeon).", "r²SCAN bands of the doped cell in VASP, 2 runs (72 atoms): 1,323 to 2,313 s each on 32 vCPUs (AMD EPYC, Intel Xeon).", "r²SCAN+rVV10 stress of the doped cell in VASP (72 atoms): 5,656 s on 32 vCPUs (AMD EPYC).", "r²SCAN+rVV10 stress of the undoped cell in VASP (72 atoms): 1,386 s on 32 vCPUs (AMD EPYC).", "r²SCAN bands of the undoped cell in VASP (72 atoms): 842 s on 32 vCPUs (AMD EPYC).", "r²SCAN bands of the undoped cell with carriers in a uniform background in VASP (72 atoms): 848 s on 32 vCPUs (AMD EPYC).", "TASK bands of the doped cell in VASP (72 atoms): 1,498 s on 32 vCPUs (AMD EPYC).", "TASK bands of the undoped cell in VASP (72 atoms): 864 s on 32 vCPUs (AMD EPYC).", "TASK bands of the undoped cell with carriers in a uniform background in VASP (72 atoms): 834 s on 32 vCPUs (AMD EPYC).", "LAK bands of the doped cell in VASP (72 atoms): 3,854 s on 32 vCPUs (AMD EPYC).", "LAK bands of the undoped cell in VASP (72 atoms): 1,187 s on 32 vCPUs (AMD EPYC).", "LAK bands of the undoped cell with carriers in a uniform background in VASP (72 atoms): 1,194 s on 32 vCPUs (AMD EPYC).", "HSE06 bands of the doped cell in VASP (72 atoms): 12,853 s on 32 vCPUs (AMD EPYC).", "HSE06 bands of the undoped cell in VASP (72 atoms): 7,902 s on 32 vCPUs (AMD EPYC).", "HSE06 bands of the undoped cell with carriers in a uniform background in VASP (72 atoms): 6,707 s on 32 vCPUs (AMD EPYC)."]}